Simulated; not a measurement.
{"formula": "GaPSe4", "space_group": "P-42c", "property": "electric field gradients and quadrupole couplings", "method": {"name": "r²SCAN+rVV10", "program": "dft", "known_error": "In our tests on 74 crystals, 83 quadrupole couplings of various elements lay typically 10% from the measured ones, and within 25% four times in five, though small ones can be far off."}, "notes": ["The gradients are for atoms at rest. Vzz is the tensor's principal value of largest size. A coupling is the size of eQVzz/h, for the isotope's tabulated quadrupole moment Q (Stone, IAEA, INDC(NDS)-0833, 2021).", "The remaining notes are on the crystal's structure and ground state.", "The gap in r²SCAN+rVV10 is typically 20 to 30% too narrow, by our tests."], "values": {"sites": {"Ga": {"Vzz_1e21_V_per_m2": -2.42, "asymmetry": 0.05, "Vzz_axis": "at right angles to c", "isotope": "69Ga", "quadrupole_coupling_size_MHz": 10.0, "highest_NQR_line_MHz": 5.0}, "P": {"Vzz_1e21_V_per_m2": 0.199, "asymmetry": 0.18}, "Se": {"Vzz_1e21_V_per_m2": 43.2, "asymmetry": 0.75}}}, "structure": {"cell": {"a": 6.111, "c": 8.85}, "sites": [["Ga", "2a", 0, 0, 0.25], ["P", "2b", 0.5, 0, 0.25], ["Se", "8n", 0.202, 0.2717, 0.6102]], "relaxed_in": "r²SCAN+rVV10", "starting_structure": "a calculated one, made by putting other elements into a structure from the Materials Project or the Crystallography Open Database and relaxing it with the learned potential PET-OMat"}, "ground_state": {"method": "r²SCAN+rVV10", "program": "dft", "energy_above_hull_meV_per_atom": 13, "magnetic_order": "none"}, "notes_on_the_results": {"notes": ["Among the atoms of Ga, Vzz lies along 2 different directions.", "By Löwdin's projections, Ga's p orbital along the axis of Vzz holds 0.57 electrons, and the two across it 0.57 each on average. These counts move charge from anions to cations, so they compare only between sites with like neighbours, and to about 0.03 electron. In our tests an imbalance of under 0.2 electron followed the gradient poorly.", "The remaining notes are on the crystal's structure and ground state.", "The crystal lies 13 meV per atom above another structure of this formula, one built by analogy with a form of GaPS₄, in space group P2_1/c."]}, "run_times": {"this_property": ["r²SCAN+rVV10 single point with electric field gradients (12 atoms, 108 k-points): 21 s on 4 vCPUs (AMD EPYC).", "r²SCAN+rVV10 single point (12 atoms, 108 k-points): 34 s on 4 vCPUs (AMD EPYC).", "Together these used 3.7 vCPU-minutes."]}}